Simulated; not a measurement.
{"formula": "Sr3SnRuO7", "space_group": "I4mm", "property": "plasma frequency and Fermi velocity", "method": {"name": "r²SCAN", "program": "The DFT code and BoltzTraP2 26.3.1", "known_error": "In our tests on 28 metals, its plasma frequencies missed the measured ones by 13% in the median and were mostly too high, most of all in the magnets Fe and FeSn, at 1.7 and 2.6 times the measured."}, "notes": ["BoltzTraP2 interpolated the bands from 5928 irreducible k-points. The sums over the Fermi surface are at 300 K, without spin–orbit coupling. The plasma frequency is Drude's, unscreened. All electrons are taken to have one mean free path λ, which isn't calculated. Correlations that make electrons heavier are left out.", "These are the figures of the magnetic order that is given, and can change much with that order.", "The remaining notes are on the crystal's structure and ground state.", "Without a U, r²SCAN can turn an insulating oxide or halide with moments into a metal.", "The magnetic orders were compared without spin–orbit coupling, which is strong on Ru, and can change which is lowest.", "r²SCAN can give a metal moments that are too large, or that the real one lacks, and can choose the wrong order."], "caution": "Some of these results are doubtful; see the notes after them.", "values": {"plasma_frequency_eV": 1.9, "rms_fermi_velocity_1e5_m_per_s": 3.24, "resistivity_times_mean_free_path_1e-16_ohm_m2": 49.3, "lowest_plasma_frequency_eV": 0.04, "highest_plasma_frequency_eV": 2.32, "resistivity_times_mean_free_path_along_best_axis_1e-16_ohm_m2": 32.9, "resistivity_times_mean_free_path_along_worst_axis_1e-16_ohm_m2": null, "spin_polarisation_of_current_percent": -72}, "structure": {"cell": {"a": 3.982, "c": 20.671}, "sites": [["Sr", "2a", 0, 0, 0], ["Sr", "2a", 0, 0, 0.1806], ["Sr", "2a", 0, 0, 0.3709], ["Sn", "2a", 0, 0, 0.7823], ["Ru", "2a", 0, 0, 0.5844], ["O", "2a", 0, 0, 0.4879], ["O", "2a", 0, 0, 0.6823], ["O", "2a", 0, 0, 0.8823], ["O", "4b", 0, 0.5, 0.086], ["O", "4b", 0, 0.5, 0.2804]], "relaxed_in": "r²SCAN", "starting_structure": "a calculated one, made by putting other elements into a structure from the Materials Project or the Crystallography Open Database and relaxing it with the learned potential PET-OMat"}, "ground_state": {"method": "r²SCAN", "program": "dft", "energy_above_hull_meV_per_atom": 32, "magnetic_order": "ferromagnetic", "kind_of_order_is_decided_in_this_method": false}, "notes_on_the_results": {"notes": ["The plasma frequency is 2.32 eV in the ab plane and 0.04 along c, with a root mean square of 1.90.", "The resistivity times λ is 32.9 × 10⁻¹⁶ Ω m² in the ab plane and 64000 along c, with a harmonic mean of 49.3. A product of over 999 isn't given as a value, since it is only rough, and the k-mesh's noise can make it far too low.", "The mean plasma frequency is 0.71 eV for the majority spin and 1.76 eV for the minority spin, which add in squares. In these sums the two spins have 0.01 and 0.17 states per eV and atom, with root-mean-square velocities of 6.21 and 3.06 × 10⁵ m/s. With one relaxation time, the current's spin polarisation is 72%, in favour of the minority spin.", "A plasma frequency under 0.2 eV may be mostly the k-mesh's noise.", "The remaining notes are on the crystal's structure and ground state.", "The magnetic order is undecided, since the lowest states are too close to rank with confidence."]}, "run_times": {"this_property": ["r²SCAN single point with band energies, 20 runs (12 atoms, 1,600 k-points, spin-polarised): from 38 s (bands at 157 k-points) to 74 s (bands at 302 k-points) on 16 vCPUs (AMD EPYC), summing to 19 min.", "BoltzTraP2, band interpolation and Boltzmann transport, 5 runs (12 atoms, 5 bands): from 3 s (60 irreducible k-points) to 31 s (2,044 irreducible k-points) on 4 vCPUs (AMD EPYC), summing to 49 s.", "BoltzTraP2, band interpolation and Boltzmann transport (12 atoms, 5 bands, 5,928 irreducible k-points): 3.3 min on 32 vCPUs (AMD EPYC).", "Together these used 6.9 vCPU-hours."]}}